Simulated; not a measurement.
{"formula": "CaAl4Se7", "space_group": "Pmn2_1", "property": "band gap under pressure", "method": {"name": "r²SCAN+rVV10, from cells of slightly less and more volume with the shape and atoms relaxed, at 0 K", "program": "dft", "known_error": "In our tests of r²SCAN on nine mostly stiff crystals without moments, the gap's dE/d ln V was on average 1.0 eV from the measured one and its dE/dP 7 meV per GPa, though a soft crystal's error per GPa can be many times that."}, "notes": ["The remaining notes are on the crystal's structure and ground state.", "The gap in r²SCAN+rVV10 is typically 20 to 30% too narrow, by our tests."], "caution": "Some of these results are doubtful; see the notes after them.", "structure": {"cell": {"a": 15.661, "b": 6.493, "c": 6.316}, "sites": [["Ca", "2a", 0, 0.077, 0], ["Al", "4b", 0.1207, 0.65, 0.2212], ["Al", "4b", 0.2493, 0.8356, 0.7324], ["Se", "2a", 0, 0.8183, 0.3696], ["Se", "4b", 0.1148, 0.7178, 0.8514], ["Se", "4b", 0.1159, 0.2997, 0.3249], ["Se", "4b", 0.2519, 0.8071, 0.3462]], "relaxed_in": "r²SCAN+rVV10", "starting_structure": "a calculated one from the Alexandria database"}, "values": {"gap_slope_with_pressure_meV_per_GPa": null, "gap_slope_with_log_volume_eV": null, "least_direct_gap_slope_with_log_volume_eV": null, "hydrostatic_bulk_modulus_GPa": 23.0}, "ground_state": {"method": "r²SCAN+rVV10", "program": "dft", "energy_above_hull_meV_per_atom": 60, "band_gap_eV": 3.09, "magnetic_order": "none"}, "notes_on_the_results": {"notes": ["With 2% less and more volume (steps of 0.02 in ln V), and the shape and atoms relaxed, the pressure changes by +0.48 and −0.44 GPa, which is a bulk modulus of 23.0 GPa. Each 1% of volume changes a by 0.32%, b by 0.30% and c by 0.38%.", "The r²SCAN+rVV10 gap changes by −50 meV when squeezed and by +29 meV when stretched. Those make no single slope. The squeezed side alone gives a dE/d ln V of 2.49 eV and the stretched side 1.43, and neither counts as a result.", "The least direct gap changes by −50 meV when squeezed and by +30 meV when stretched. Those make no single slope. The squeezed side alone gives a dE/d ln V of 2.48 eV and the stretched side 1.48, and neither counts as a result."]}, "run_times": {"this_property": ["r²SCAN+rVV10 relaxation in a fixed cell, 6 runs (24 atoms, 60 k-points): from 31 s (1 step) to 1.8 min (5 steps) on 16 vCPUs (Intel Xeon), summing to 7.4 min.", "r²SCAN+rVV10 single point with band energies, 3 runs (24 atoms, 18 k-points, bands at 26 k-points): 12 to 30 s each on 16 vCPUs, summing to 54 s.", "Together these used 2.2 vCPU-hours."]}}